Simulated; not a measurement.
{"formula": "Ba2LaB18", "space_group": "P4/mmm", "property": "electric field gradients and quadrupole couplings", "method": {"name": "r²SCAN", "program": "dft", "known_error": "In our tests on 74 crystals, 83 quadrupole couplings of various elements lay typically 10% from the measured ones, and within 25% four times in five, though small ones can be far off."}, "notes": ["The gradients are for atoms at rest. Vzz is the tensor's principal value of largest size. A coupling is the size of eQVzz/h, for the isotope's tabulated quadrupole moment Q (Stone, IAEA, INDC(NDS)-0833, 2021). A site's number counts its element's sites in the structure's order."], "caution": "Some of these results are doubtful; see the notes after them.", "values": {"sites": {"Ba": {"Vzz_1e21_V_per_m2": 0.05, "asymmetry": 0.0, "isotope": "137Ba", "quadrupole_coupling_size_MHz": 0.291, "highest_NQR_line_MHz": 0.145}, "La": {"Vzz_1e21_V_per_m2": null}, "B1": {"Vzz_1e21_V_per_m2": -1.1, "asymmetry": 0.0, "Vzz_axis": "along c (towards a neighbouring B)", "isotope": "11B", "quadrupole_coupling_size_MHz": 1.08, "highest_NQR_line_MHz": 0.538}, "B2": {"Vzz_1e21_V_per_m2": -0.98, "asymmetry": 0.0, "Vzz_axis": "along c (towards a neighbouring B)", "isotope": "11B", "quadrupole_coupling_size_MHz": 0.96, "highest_NQR_line_MHz": 0.48}, "B3": {"Vzz_1e21_V_per_m2": -0.79, "asymmetry": 0.0, "Vzz_axis": "along c (towards a neighbouring B)", "isotope": "11B", "quadrupole_coupling_size_MHz": 0.78, "highest_NQR_line_MHz": 0.39}, "B4": {"Vzz_1e21_V_per_m2": -0.97, "asymmetry": 0.09, "Vzz_axis": "at right angles to c (towards a neighbouring B)", "isotope": "11B", "quadrupole_coupling_size_MHz": 0.954, "highest_NQR_line_MHz": 0.478}, "B5": {"Vzz_1e21_V_per_m2": -0.96, "asymmetry": 0.07, "Vzz_axis": "at right angles to c (towards a neighbouring B)", "isotope": "11B", "quadrupole_coupling_size_MHz": 0.943, "highest_NQR_line_MHz": 0.472}}}, "structure": {"cell": {"a": 4.223, "c": 12.684}, "sites": [["Ba", "2g", 0, 0, 0.3332], ["La", "1a", 0, 0, 0], ["B", "2h", 0.5, 0.5, 0.0658], ["B", "2h", 0.5, 0.5, 0.2631], ["B", "2h", 0.5, 0.5, 0.4011], ["B", "4o", 0.2043, 0.5, 0.5], ["B", "8t", 0.2028, 0.5, 0.1634]], "relaxed_in": "r²SCAN", "starting_structure": "a guess, made by putting other elements into another crystal's structure, and relaxing or resizing it with learned potentials"}, "ground_state": {"method": "r²SCAN", "program": "dft", "energy_above_hull_meV_per_atom": 0, "magnetic_order": "none"}, "notes_on_the_results": {"notes": ["In 10²¹ V/m², Vzz comes out as −0.12 (asymmetry 0.00) at La. That isn't given as a value, since it changes much with the k-points.", "By Löwdin's projections, B1's p orbital along the axis of Vzz holds 0.92 electrons, and the two across it 0.79 each on average; B2's p orbital along the axis of Vzz holds 0.90 electrons, and the two across it 0.76 each on average; B4's p orbital along the axis of Vzz holds 0.90 electrons, and the two across it 0.77 each on average. These counts move charge from anions to cations, so they compare only between sites with like neighbours, and to about 0.03 electron. In our tests an imbalance of under 0.2 electron followed the gradient poorly.", "At Ba, a coarser mesh of k-points may change the gradient by up to a quarter, or by 0.04 × 10²¹ V/m² where it is small."]}, "run_times": {"this_property": ["r²SCAN single point with electric field gradients, 2 runs (21 atoms): 6 s (392 k-points) and 18 s (864 k-points) on 16 vCPUs (AMD EPYC).", "r²SCAN single point (21 atoms, 392 k-points): 7 s on 16 vCPUs (AMD EPYC).", "Together these used 8.3 vCPU-minutes."]}}